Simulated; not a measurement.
{"formula": "CoPO4", "space_group": "Pna2_1", "property": "altermagnetism and spin splitting", "method": {"name": "r²SCAN+U (U = 2.3 eV on Co)", "program": "dft", "known_error": "Its classing of a given order agreed with a second analysis for all 137 antiferromagnets in our tests, and r²SCAN overstated the largest splitting by 40% in the one metal that we set against photoemission (Yang et al., arXiv:2405.12575)."}, "notes": ["In the calculated order, spins are opposed in all of the Co–Co pairs at 4.41 Å and in none at 5.02 Å. The real crystal's pattern can be another.", "The remaining notes are on the crystal's structure and ground state.", "In our tests on oxides, the gap in r²SCAN with a U missed measured ones by 0.5 eV on average, and was about as often too wide as too narrow.", "r²SCAN+U can choose the wrong magnetic order, or give one to a crystal that really has none."], "caution": "The crystal's structure or ground state is in some doubt; see the notes after the results.", "structure": {"cell": {"a": 10.273, "b": 7.563, "c": 5.015}, "sites": [["Co", "4a", 0.1055, 0.1924, 0], ["P", "4a", 0.172, 0.9643, 0.5085], ["O", "4a", -0.0714, 0.1837, 0.9534], ["O", "4a", 0.1761, 1.004, 0.8081], ["O", "4a", 0.1363, 1.1335, 0.3573], ["O", "4a", 0.3064, 0.8959, 0.4205]], "relaxed_in": "r²SCAN+U (U = 2.3 eV on Co)", "starting_structure": "a calculated one from the Alexandria database"}, "values": {"is_altermagnet": true, "largest_spin_moment_within_a_sphere_μB": 2.89, "wave_type": "d", "mean_splitting_in_the_top_1_eV_of_filled_states_eV": 0.017, "mean_splitting_in_the_bottom_1_eV_of_empty_states_eV": 0.005, "largest_splitting_in_those_filled_states_eV": 0.13, "is_clearly_below_other_sorts_of_order": true, "best_other_order_less_best_altermagnet_meV_per_magnetic_atom": 3.1}, "measured": ["Measured on CoPO4 (Pnma): ordered moment 3.1 μB (for Co, neutron powder diffraction)."], "ground_state": {"method": "r²SCAN+U", "program": "dft", "energy_above_hull_meV_per_atom": 69, "magnetic_order": "antiferromagnetic"}, "notes_on_the_results": {"notes": ["It is an altermagnet, of d-wave type. No translation or inversion takes one spin's atoms to the other's, but a twofold screw rotation does. So the two spins' bands are split, with a sign that changes across two surfaces through Γ. Of the orders that were searched, the best that isn't an altermagnet lies 3.1 meV per Co higher. That compares the best order of each sort on the structure and k-points of the search's rougher runs, and so leaves out what each gains by relaxing. An order that alternates from cell to cell is no altermagnet. For each of the 7 distinct ways to double the cell, the one that is most like this order was also run, with no atom moved from this order's own relaxed structure. The lowest of those, which alternates across the (010) planes, lies 3.1 meV per Co higher. The energy that is given for the best other order counts the lowest of the doubled cells too.", "The splittings leave out spin–orbit coupling, and are between each band and the same band of the other spin at its k-point. A mean splitting is over a mesh of 251 k-points that is skewed to keep off the planes where symmetry allows no splitting. The largest splitting found in the top 1 eV of the filled states is 0.13 eV, between −1.08 and −0.95 eV from the valence top, at a point near k = (0.23, 0.01, 0.21). Bands are paired in order of energy, which understates a splitting where they cross. Here k is in the reciprocal axes of the conventional cell.", "The remaining notes are on the crystal's structure and ground state.", "The crystal's relaxation moved far from the starting structure.", "Another structure of this formula, one from the Materials Project in space group Cmcm, lies 54 meV per atom below the crystal.", "Another structure of this formula, one from the Materials Project in space group Pnma, lies 47 meV per atom below the crystal."]}, "run_times": {"this_property": ["r²SCAN+U single point with band energies (24 atoms, 96 k-points, bands at 125 k-points, spin-polarised): 1.8 min on 16 vCPUs (Intel Xeon).", "r²SCAN+U single point, 8 runs (spin-polarised): from 14 s (24 atoms, 64 k-points) to 27 s (48 atoms, 32 k-points) on 16 vCPUs (AMD EPYC), summing to 2.9 min.", "Together these used 74 vCPU-minutes."]}}